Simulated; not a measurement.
{"formula": "Sr2RuO4", "space_group": "I4/mmm", "property": "magnetocrystalline anisotropy and orbital moments", "method": {"name": "r²SCAN with spin–orbit coupling, by second variation with a local stand-in for r²SCAN's exchange–correlation kernel in the spins' response", "program": "dft", "known_error": "On 20 ferromagnetic metals in our tests, given their measured structures and orders, it had the measured easy direction for 15 and the anisotropy constant within a factor of two for 10, but another order can reverse its sign."}, "notes": ["These values belong to the calculated collinear order, which may well not be the real one, and another order would have others.", "The finest k-mesh has 4,096 points, with 64 empty bands and a smearing of 0.1 eV.", "An element's sites are numbered as they come in the structure.", "The remaining notes are on the crystal's structure and ground state.", "Without a U, r²SCAN can turn an insulating oxide or halide with moments into a metal.", "r²SCAN can give a metal moments that are too large, or that the real one lacks, and can choose the wrong order."], "caution": "The crystal's structure or ground state is in some doubt; see the notes after the results.", "values": {"anisotropy_constant_MJ_per_m3": null}, "structure": {"cell": {"a": 3.89, "c": 12.691}, "sites": [["Sr", "4e", 0, 0, 0.3538], ["Ru", "2a", 0, 0, 0], ["O", "4c", 0, 0.5, 0], ["O", "4e", 0, 0, 0.1618]], "relaxed_in": "r²SCAN", "starting_structure": "a measured one from the Crystallography Open Database"}, "ground_state": {"method": "r²SCAN", "program": "dft", "energy_above_hull_meV_per_atom": 0, "magnetic_order": "ferromagnetic", "kind_of_order_is_decided_in_this_method": false}, "notes_on_the_results": {"notes": ["None of the figures below is given as a value, since it is an oxide or a halide that comes out as a metal, which is often false and then spoils the anisotropy.", "Spin–orbit coupling is added to the collinear state by second variation. In r²SCAN the spin moments within atomic spheres are Ru 1.09, O1 0.20, O2 0.04 μB. The net spin moment gives μ₀M = 0.24 T.", "The easy axis comes out as c. Spins at right angles to it, along a, cost 1.48 meV per magnetic atom more, so K = 2.47 MJ/m³, to within about 0.09 from the k-points and their smearing.", "Orbital moments within atomic spheres, in second variation, with the spins along c and then along a, and positive where parallel to the atom's spin: Ru 0.036 and 0.027; O1 0.006 and 0.004; O2 0.005 and 0.003 μB.", "The remaining notes are on the crystal's structure and ground state.", "The magnetic order is undecided, since the lowest states are too close to rank with confidence.", "The Ru ions lie on a symmetry axis and, by a rough count from the net moment, may have their d level partly filled, and no run started from a Jahn–Teller distortion that alternates from ion to ion. So r²SCAN could have missed a gap that needs such a distortion, or an order of the orbitals or charges.", "The ground state leaves out spin–orbit coupling, which is strong on Ru, and can change or remove the moments, and with them the order and any gap."]}, "run_times": {"this_property": ["r²SCAN single point with force-theorem magnetic anisotropy (7 atoms, 512 k-points, spin-polarised): 50 s on 4 vCPUs (AMD EPYC).", "r²SCAN single point with force-theorem magnetic anisotropy (7 atoms, 512 k-points, 4,096-point k-mesh for the non-self-consistent bands, spin-polarised): 44 s on 16 vCPUs (AMD EPYC).", "pymatgen, Ewald sums of magnetic dipoles: 2 s on 4 vCPUs (AMD EPYC).", "Together these used 15 vCPU-minutes."]}}